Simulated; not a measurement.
{"formula": "SnS", "space_group": "Pnma", "property": "large polarons", "method": {"name": "r²SCAN+rVV10, by Fröhlich's model and Feynman's solution of it, from the band masses, the Born charges and the vibrations at Γ, with the response to a field in r²SCAN", "program": "dft", "known_error": "In our tests on six simple semiconductors and halides, the electrons' coupling lay within 20% of the value that follows from measurements in five (listed by Devreese, arXiv:cond-mat/0004497) and was half of it in CuCl (whose measured phonon we took from memory), and holes, edges of d or f bands and compounds of Pb, Bi or Po weren't tested."}, "notes": ["Spin–orbit coupling is left out. Where the edge is made of the p, d or f levels of Sn, it can change a mass severalfold, and the other values change with the mass.", "Masses are in electron masses, at the polar phonons' energy from each band edge, and α is the Fröhlich coupling. The model leaves out short-range forces, which can trap a carrier whatever its α.", "Here k is in the reciprocal vectors of the cell that is given."], "caution": "Some of these results are doubtful; see the notes after them.", "structure": {"cell": {"a": 11.177, "b": 3.956, "c": 4.444}, "sites": [["Sn", "4c", 0.1186, 0.25, 0.1289], ["S", "4c", 0.3501, 0.25, 0.0154]], "relaxed_in": "r²SCAN+rVV10", "starting_structure": "a measured one from the Crystallography Open Database"}, "values": {"electron_frohlich_coupling": 0.459, "electron_polaron_binding_meV": 15, "electron_polaron_mass_m_e": 0.26, "hole_frohlich_coupling": 0.624, "hole_polaron_binding_meV": 21, "hole_polaron_mass_m_e": 0.48, "mean_longitudinal_polar_phonon_meV": 33}, "ground_state": {"method": "r²SCAN+rVV10", "program": "dft", "energy_above_hull_meV_per_atom": 0, "magnetic_order": "none"}, "notes_on_the_results": {"notes": ["ε∞ is 12.46 and ε₀ is 27.6, and 1/ε∞ − 1/ε₀, as a mean over directions, is 0.0439. The longitudinal polar modes that screen most lie between 28 and 35 meV.", "Electrons, at a point near k = (0, 0.32, 0): the conductivity mass is 0.24, and α uses ⟨√m⟩² = 0.26. Summed over the polar modes, α is 0.46, and with a mean phonon of 33 meV the length √(ħ/2mω) is 21.2 Å. The polaron is bound by 15.1 meV, and its mass is 0.26. With the band's anisotropy, the coupling is taken to add to the polaron's mass as α = 0.51 would in a round band. By direction and band, the masses run from about 0.16 to 0.57 or more, so one mass stands for them only roughly.", "Holes, at a point near k = (0, 0, 0.46): the conductivity mass is 0.42, and α uses ⟨√m⟩² = 0.49. Summed over the polar modes, α is 0.62, and with a mean phonon of 33 meV the length √(ħ/2mω) is 15.5 Å. The polaron is bound by 20.6 meV, and its mass is 0.48. With the band's anisotropy, the coupling is taken to add to the polaron's mass as α = 0.77 would in a round band. By direction and band, the masses run from about 0.26 to 1.6 or more, so one mass stands for them only roughly.", "With so narrow a calculated gap, ε∞ and a light band's mass can be far off, and the polarons' values with them.", "The remaining notes are on the crystal's structure and ground state.", "At its size, the gap in r²SCAN+rVV10 is typically 20 to 40% too narrow, by our tests, and can be under half the real one."]}, "run_times": {"this_property": ["r²SCAN+rVV10 finite-difference Γ-point phonons with their ground state (8 atoms, 120 k-points): 2.0 min on 16 vCPUs (Intel Xeon).", "r²SCAN DFPT permittivity and Born charges with their ground state (8 atoms, 120 k-points, 1,024-point k-mesh for the field's response in a reduced basis): 3.4 min on 16 vCPUs (AMD EPYC).", "r²SCAN+rVV10 single point with band energies, 2 runs (8 atoms, 50 k-points): 4 s (bands at 99 k-points) and 4 s (bands at 106 k-points) on 16 vCPUs (AMD EPYC).", "r²SCAN+rVV10 single point with band energies, 4 runs (8 atoms, 50 k-points): from 8 s (bands at 1 k-point) to 16 s (bands at 16 k-points) on 4 vCPUs, summing to 45 s.", "Together these used 92 vCPU-minutes."]}}